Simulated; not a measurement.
{"formula": "AuZn", "space_group": "Pm-3m", "property": "plasma frequency and Fermi velocity", "method": {"name": "r²SCAN", "program": "The DFT code and BoltzTraP2 26.3.1", "known_error": "In our tests on 28 metals, its plasma frequencies missed the measured ones by 13% in the median and were mostly too high, most of all in the magnets Fe and FeSn, at 1.7 and 2.6 times the measured."}, "notes": ["BoltzTraP2 interpolated the bands from 540 irreducible k-points. The sums over the Fermi surface are at 300 K, without spin–orbit coupling. The plasma frequency is Drude's, unscreened. All electrons are taken to have one mean free path λ, which isn't calculated. Correlations that make electrons heavier are left out.", "The remaining notes are on the crystal's structure and ground state.", "A real form can lie above another if it is made at high pressure or temperature. DFT can also misrank two forms, as r²SCAN puts rutile above anatase, and hcp Co above bcc."], "structure": {"cell": {"a": 3.149}, "sites": [["Au", "1a", 0, 0, 0], ["Zn", "1b", 0.5, 0.5, 0.5]], "relaxed_in": "r²SCAN", "starting_structure": "a calculated one from the Open Quantum Materials Database"}, "values": {"plasma_frequency_eV": 9.65, "rms_fermi_velocity_1e5_m_per_s": 15.6, "resistivity_times_mean_free_path_1e-16_ohm_m2": 8.28}, "ground_state": {"method": "r²SCAN", "program": "dft", "energy_above_hull_meV_per_atom": 11, "magnetic_order": "none"}, "notes_on_the_results": {"notes": ["On their own k-mesh, these sums have 0.23 states per eV and atom at the Fermi level.", "The remaining notes are on the crystal's structure and ground state.", "The crystal's relaxation began in space group Cmmm with 2 atoms in the primitive cell, and ended within 0.03 Å of the higher symmetry of space group Pm-3m.", "The crystal lies 11 meV per atom above another structure of this formula, one built by analogy with a form of AuBe, in space group P2_13."]}, "run_times": {"this_property": ["r²SCAN single point with band energies, 3 runs (2 atoms, 1,372 k-points): from 8 s (bands at 224 k-points) to 9 s (bands at 320 k-points) on 4 vCPUs (Intel Xeon), summing to 25 s.", "BoltzTraP2, band interpolation and Boltzmann transport, 2 runs (2 atoms, 2 bands): 4 s (224 irreducible k-points) and 4 s (540 irreducible k-points) on 4 vCPUs (AMD EPYC).", "Together these used 2.2 vCPU-minutes."]}}